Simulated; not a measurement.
{"material": "amorphous Hf oxynitride with 39% N", "nominal_atomic_percent": {"Hf": 37.4, "N": 24.41, "O": 38.18}, "how_its_cells_were_made": "The learned potential PET-MAD-S 1.6 cooled 6 melts of about 98 atoms (starting temperature 4300 to 4500 K) at 94 to 300 K/ps, with its pressure corrected to DFT's, to 45% of their starting temperature, and then to 300 K in a few ps. VASP, in r²SCAN+rVV10 without spin, then relaxed each glass's atoms and volume at 0 K. Springs kept the hot anions from pairing. So fast a quench leaves more disorder than a real glass has, and the composition may really crystallise or unmix.", "cells": 6, "density": {"method": "The volume that VASP's r²SCAN+rVV10 gave after the learned potential's quench.", "known_error": "It was 4% from the measured density (root mean square) in 45 oxide glasses and dense films.", "g_per_cm3": 10.0}, "thermal_conductivity": {"method": "Calculated by the harmonic theory of Allen and Feldman, in r²SCAN+rVV10 without spin, by our plane-wave PAW DFT code. That relaxed each cell's atoms again at its volume, to 0.003 eV/Å, and found its force constants by perturbation theory, at 500 eV and Γ. They were interpolated to 4×4×4 wavevectors, with the long-ranged forces of the Born charges. A mode's diffusivity sums its couplings to the others by the heat flux, and we gave that sum's delta function a Gaussian's standard deviation of 1.1 to 1.2 meV, which is four spacings of the lower half of the modes. The modes have Bose–Einstein statistics, and the structure is frozen at every temperature. Anharmonicity, the long free paths of sound waves, any electrons' heat and a film's interfaces are left out.", "known_error": "It usually reads low, and it failed its check on films. For about 55 bulk oxide glasses at room temperature, it gave a median 0.8 of the measured value, and 0.65 to 1.1 for eight in ten. About a quarter of those were measured as diffusivities, which we multiplied by our own heat capacities. For 19 oxide and nitride films the median was 0.8 too, but that range was 0.5 to 1.6, and it predicted the changes between one laboratory's films no better than assuming none. In–Zn and In–Ga–Zn oxides read 0.45 to 0.75, and no oxide of Hf or Zr could be checked. Other temperatures are nearly unchecked, and the cold values can be much lower still, as Si₃N₄'s was at 100 K.", "numerical_tests": "In tests on three to fourteen oxide cells each, other k-points, a higher cutoff or HSE06 moved the value at 300 K by under 2%. Twice the atoms moved Al₂O₃'s by 2%, and SiO₂'s by −1 ± 8%. VASP's force constants, with our own sum, agreed within 3% in two cells.", "at_300_k_w_per_m_k": 0.832, "its_standard_error_over_the_cells": 0.01, "by_cell_at_300_k_w_per_m_k": {"1": 0.846, "2": 0.805, "3": 0.812, "4": 0.838, "5": 0.812, "6": 0.878}, "thermal_diffusivity_at_300_k_mm2_per_s": 0.335, "by_temperature_w_per_m_k": {"100 K": 0.414, "150 K": 0.564, "200 K": 0.681, "250 K": 0.768, "300 K": 0.832, "400 K": 0.912, "500 K": 0.957, "600 K": 0.984}}, "minimum_thermal_conductivity": {"method": "Cahill and Pohl's formula, for comparison, with the speeds of sound from Voigt's averages of VASP's r²SCAN+rVV10 elastic constants. For those a learned potential proposed how the ions follow a strain.", "known_error": "For about 75 oxides and nitrides, the value at 300 K was a median 1.0 times the measured one, and 0.7 to 1.6 for eight in ten. Such cells' Young's moduli average about a fifth under the measured ones, so the speeds are probably a tenth low.", "longitudinal_and_transverse_speeds_km_per_s": [4.84, 2.56], "at_300_k_w_per_m_k": 0.92, "at_high_temperature_w_per_m_k": 1.0}, "thermodynamics": {"method": "Our harmonic sums over the same r²SCAN+rVV10 modes of our DFT code, at constant volume.", "known_error": "They weren't checked against measurements. They leave out anharmonicity, expansion, the glass transition and the configurational entropy.", "heat_capacity_j_per_g_k": {"100 K": 0.108, "150 K": 0.157, "200 K": 0.196, "250 K": 0.225, "300 K": 0.247, "400 K": 0.275, "500 K": 0.292, "600 K": 0.301}, "vibrational_entropy_at_300_k_j_per_k_and_mole_of_atoms": 20.7, "zero_point_energy_mev_per_atom": 67.6}, "vibrations": {"method": "Our sums over the same harmonic r²SCAN+rVV10 modes and Allen–Feldman diffusivities of our DFT code, with the cells pooled. A participation ratio is 1 where all atoms share a mode's energy equally.", "known_error": "They weren't checked against measurements. In four cells of various glasses, VASP's wavenumbers agreed within about 5 cm⁻¹ (root mean square). So small a cell describes the lowest band poorly, and overstates a localised mode's participation ratio.", "columns": ["per cent of the modes", "their mean diffusivity in mm²/s", "per cent of the conductivity at 300 K", "their mean participation ratio at Γ", "per cent of the infrared intensity at Γ, by the Born charges of every cell"], "by_wavenumber_per_cm": {"0 to 50": [1.9, 0.751, 5.7, 0.17, 0.2], "50 to 100": [8.8, 0.451, 15.6, 0.26, 0.8], "100 to 150": [11.9, 0.376, 17.1, 0.26, 1.4], "150 to 200": [9.4, 0.344, 12.1, 0.3, 2.3], "200 to 250": [7.9, 0.222, 6.3, 0.3, 5.1], "250 to 300": [5.3, 0.212, 3.8, 0.24, 11.4], "300 to 350": [5.4, 0.292, 5.1, 0.27, 15.7], "350 to 400": [6.1, 0.325, 6.0, 0.29, 15.7], "400 to 450": [6.6, 0.345, 6.4, 0.31, 13.0], "450 to 500": [6.8, 0.338, 6.0, 0.3, 9.2], "500 to 550": [6.9, 0.31, 5.1, 0.3, 8.5], "550 to 600": [5.8, 0.299, 3.8, 0.29, 6.5], "600 to 650": [4.4, 0.302, 2.6, 0.27, 3.2], "650 to 700": [3.7, 0.301, 1.9, 0.27, 2.3], "700 to 750": [3.9, 0.244, 1.5, 0.22, 1.6], "750 to 800": [3.0, 0.178, 0.7, 0.14, 1.8], "800 to 850": [1.7, 0.083, 0.2, 0.08, 0.8], "850 to 900": [0.5, 0.041, 0.0, 0.03, 0.3]}}, "dielectric_response": {"method": "Perturbation theory in r²SCAN+rVV10 by our DFT code, on a shifted 2×2×2 mesh, with the ions' part from the harmonic modes at Γ. One soft mode can dominate that part in a cell, so these are medians over every cell.", "known_error": "These weren't themselves checked against measurements. In 356 oxide cells both constants were a median 2% above those of a method in VASP, whose static constant erred by about 25% against measured oxides. That one was 1.6 to 1.8 times too high for five of nine films with much La or Zr, and only 0.4 to 0.6 of the four highest measured constants, those of Nb₂O₅, SrTa₂O₆, LaLuO₃ and a bismuth borate.", "electronic_dielectric_constant": 5.69, "static_dielectric_constant": 26.0, "mean_born_charges_e": {"Hf": 4.9, "N": -3.3, "O": -2.7}}, "notes_on_the_results": {"remarks": ["3 of the 6 melts showed Bragg peaks at first, and ended amorphous only when cooled again, faster."]}, "run_times": ["r²SCAN+rVV10 relaxation, perturbation theory with a field and Allen–Feldman sums in our DFT code, 6 runs (96 to 99 atoms): 854 to 1,043 s each on 16 vCPUs (AMD EPYC)."]}